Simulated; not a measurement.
{"formula": "Ca3LaGe2", "space_group": "Pmc2_1", "property": "magnetic ground state among collinear orders", "method": {"name": "r²SCAN", "program": "dft", "known_error": "On metals with no moment on V to Ni or in an f shell in our tests, it told rightly whether a magnet has a net moment or is an antiferromagnet in 4 of 7, gave moments to 7 of 18 that have no magnetic order, and made weak magnets' moments several times too large. Its competing phases and elements may have used any of our builds. Put on one zero, their energies agreed within 0.13 meV per atom in nine of ten, but about one magnetic run in fifty ended in another state."}, "notes": ["The moments are spins alone, and a site's is that within a sphere whose radius is about 0.4 of its atom's shortest bond.", "A label such as Ca1 counts that element's sites, in the structure's order.", "The polarisation is averaged over about 0.1 eV.", "r²SCAN can give a metal moments that are too large, or that the real one lacks, and can choose the wrong order."], "caution": "Some of these results are doubtful; see the notes after them.", "structure": {"cell": {"a": 4.73, "b": 9.167, "c": 7.923}, "sites": [["Ca", "2a", 0, 0.0889, 0], ["Ca", "2a", 0, 0.3164, 0.3725], ["Ca", "2b", 0.5, 0.1705, 0.6639], ["La", "2b", 0.5, 0.4229, 0.0474], ["Ge", "2a", 0, 0.3653, 0.7597], ["Ge", "2b", 0.5, 0.141, 0.2742]], "relaxed_in": "r²SCAN", "starting_structure": "a calculated one from the Alexandria database"}, "values": {"magnetic_order": "ferromagnetic", "kind_of_order_is_decided_in_this_method": true, "net_moment_μB_per_formula_unit": 0.97, "magnetisation_T": 0.066, "site_moments_μB": {"Ca1": 0.07, "Ca2": 0.06, "Ca3": 0.03, "La": 0.23, "Ge1": -0.04, "Ge2": -0.04}, "spin_polarisation_at_fermi_level_percent": 82, "list_of_orders": [{"order": "parallel spins", "energy_meV_per_magnetic_atom": 0}, {"order": "spins opposed in all of the La–La pairs at 4.21 Å and none at 8.71 Å", "energy_meV_per_magnetic_atom": 5.7}, {"order": "spins opposed in none of the La–La pairs at 4.21 Å and all at 8.71 Å", "energy_meV_per_magnetic_atom": 9.9}, {"order": "spins opposed in half of the La–La pairs at 4.21 Å and half at 8.71 Å", "energy_meV_per_magnetic_atom": 9.9}]}, "ground_state": {"method": "r²SCAN", "program": "dft", "energy_above_hull_meV_per_atom": 42}, "notes_on_the_results": {"notes": ["By their coarse meshes of k-points, the list's energies can be several meV off.", "This is the lowest state found from 11 collinear starts. The list's distances and energies, per La, are from rougher runs with fewer k-points, on the structure relaxed from parallel spins. With the full k-points, and relaxed only where that promised a gain, the best other state lies 5.5 meV per La higher. Most of the moment lies outside the spheres of the atoms that count as magnetic, so these energies aren't couplings between those atoms' spins. The list leaves out further states, from +11.2 up.", "It isn't a half-metal: the minority spin has a gap of 0.41 eV, but the Fermi level lies 0.20 eV above it."]}}